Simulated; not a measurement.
{"formula": "PbTi4(PO4)6", "space_group": "R-3", "property": "Seebeck coefficient against doping and temperature", "of": {"carriers": "electrons"}, "method": {"name": "Boltzmann equation at a constant relaxation time, on r²SCAN's bands with spin–orbit coupling", "program": "The DFT code and BoltzTraP2 26.3.1", "known_error": "In our only tests with gaps over 1 eV in r²SCAN, on three oxides and TiCoSb, whose gaps reach 2.2 eV, it fell short of all 14 measured coefficients, typically by a third."}, "notes": ["BoltzTraP2 interpolated the bands from 24 k-points that symmetry leaves distinct, and misses further points near the edges by about 4 meV.", "Each mass is that of one parabolic band with as many electrons and the same conductivity or Seebeck coefficient.", "The values without an axis are for grains of all orientations side by side.", "While one sign of carrier conducts, the coefficient depends on how the relaxation time changes with energy, and not on its length. The second set of values has scattering in proportion to the density of states, which in doped crystals missed measurements by more, nearly always falling short, and sometimes had the wrong sign.", "Doping only moves the Fermi level in the static crystal's bands, which is crude at 10²¹ per cm³. Phonon drag and polarons are left out, and whether the crystal can be so doped or so heated isn't calculated.", "The remaining notes are on the crystal's structure and ground state.", "In a wide-gap oxide of Ti, V, Nb, Ta, Mo or W, the gap in r²SCAN is typically 0 to 15% below the measured edge of absorption, by our tests."], "caution": "Some of these results are doubtful; see the notes after them.", "structure": {"cell": {"a": 8.339, "c": 22.755}, "sites": [["Pb", "3a", 0, 0, 0], ["Ti", "6c", 0, 0, 0.1497], ["Ti", "6c", 0, 0, 0.3544], ["P", "18f", 0.0025, 0.2848, 0.7482], ["O", "18f", 0.0114, 0.1878, 0.0916], ["O", "18f", 0.0171, 0.8205, 0.1945], ["O", "18f", 0.0693, 0.217, 0.3999], ["O", "18f", 0.0755, 0.2174, 0.6979]], "relaxed_in": "r²SCAN", "starting_structure": "a calculated one from the Materials Project"}, "values": {"net_doping_per_cm3": [1e+18, 1e+19, 1e+20, 1e+21], "seebeck_coefficient_microvolt_per_K": {"300 K": [-801, -603, -405, -209], "600 K": [-872, -674, -475, -278], "900 K": [-900, -701, -503, -304]}, "seebeck_coefficient_with_scattering_by_density_of_states_microvolt_per_K": {"300 K": [-807, -609, -411, -217], "600 K": [-879, -680, -482, -285], "900 K": [-908, -710, -511, -313]}, "seebeck_coefficient_by_axis_microvolt_per_K": {"a": {"300 K": [-824, -626, -428, -231], "600 K": [-882, -684, -485, -287], "900 K": [-904, -706, -507, -308]}, "c": {"300 K": [-782, -584, -386, -189], "600 K": [-861, -662, -464, -268], "900 K": [-895, -696, -498, -300]}}, "conductivity_over_relaxation_time_1e18_per_ohm_m_s": {"300 K": [0.00076, 0.0076, 0.075, 0.68], "600 K": [0.00052, 0.0052, 0.052, 0.5], "900 K": [0.00043, 0.0043, 0.043, 0.42]}, "conductivity_over_relaxation_time_by_axis_1e18_per_ohm_m_s": {"a": {"300 K": [0.00052, 0.0052, 0.051, 0.49], "600 K": [0.00041, 0.0041, 0.041, 0.4], "900 K": [0.00035, 0.0035, 0.035, 0.34]}, "c": {"300 K": [0.0013, 0.012, 0.12, 1.1], "600 K": [0.00076, 0.0076, 0.075, 0.71], "900 K": [0.0006, 0.006, 0.06, 0.58]}}, "fermi_level_above_the_conduction_band_bottom_eV": {"300 K": [-0.21, -0.15, -0.09, -0.02], "600 K": [-0.45, -0.33, -0.21, -0.08], "900 K": [-0.7, -0.52, -0.34, -0.16]}, "conductivity_mass_in_electron_masses": {"300 K": [37, 37, 37, 41], "600 K": [54, 54, 54, 56], "900 K": [65, 65, 65, 67]}, "seebeck_mass_in_electron_masses": {"300 K": [11, 11, 11, 10], "600 K": [9.4, 9.4, 9.4, 9.2], "900 K": [7.7, 7.7, 7.7, 7.6]}, "highest_power_factor_over_relaxation_time_1e10_W_per_m_K2_s": {"300 K": 3.0, "600 K": 3.9, "900 K": 3.9}, "doping_at_that_power_factor_per_cm3": {"300 K": 1e+21, "600 K": 1e+21, "900 K": 1e+21}, "seebeck_coefficient_at_that_power_factor_microvolt_per_K": {"300 K": -209, "600 K": -278, "900 K": -304}, "gap_of_these_bands_eV": 3.34}, "ground_state": {"method": "r²SCAN", "program": "dft", "energy_above_hull_meV_per_atom": 0, "magnetic_order": "none"}, "notes_on_the_results": {"notes": ["The electrons are so heavy that they may hop rather than move in bands, which the calculation assumes.", "The bands have a gap of 3.34 eV, against a gap of 3.35 eV without spin–orbit coupling.", "Within 0.3 eV of their bottom, the conduction bands have minima at the zone-boundary point k = (0, 0, 1.5) (one valley), at a point near k = (0.45, −0.25, 0.1) (one valley, 0.04 eV higher), at the zone-boundary point k = (0, 0.5, 1) (one valley, 0.08 eV higher), at Γ (one valley, 0.10 eV higher) and further off at other points. Here k is in the reciprocal axes of the conventional cell. Valleys with a barrier of under 15 meV between them count as one.", "The highest power factor is sought among the dopings of 10¹⁷ to 10²¹ per cm³ that give the coefficient the carriers' own sign, and leave the Fermi level within 0.5 eV of the gap. At 300, 600 and 900 K it is still rising at one of those limits."]}, "run_times": {"this_property": ["r²SCAN+SOC single point with band energies, 2 runs (35 atoms, 25 k-points): 38 s (bands at 18 k-points) and 64 s (bands at 42 k-points) on 16 vCPUs (Intel Xeon).", "BoltzTraP2, band interpolation and Boltzmann transport (35 atoms, 28 bands, 24 irreducible k-points): 6 s on 4 vCPUs (Intel Xeon).", "BoltzTraP2, band interpolation and search for valleys (35 atoms, 28 bands, 24 irreducible k-points): 2 s on 4 vCPUs (Intel Xeon).", "Together these used 28 vCPU-minutes."]}}